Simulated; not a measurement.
{"fragment": "Ti(NH2)F2", "formula": "TiH2NF2", "face": "TiN(100)", "about": "Part of a network of reactions for the thermal atomic layer deposition of TiN on itself. The slab was cut from the crystal at rev-vdW-DF2's lattice (a = 4.230 Å), and is 6.4 Å thick, with its lowest 50% of atoms held and N and Ti outermost. In rev-vdW-DF2 it had the lowest surface energy of 6 endings with the film's own formula, of 6 low-index faces that aren't polar, each in its smallest cell. In rev-vdW-DF2's tests of this slab with Cl, CO and an adatom, a finer k-mesh than the energies' moved an energy of adsorption by up to 0.03 eV (1.4%), a wider cell (where the site was the same) by 0.010 eV (0.5%), and more held layers by 0.12 eV (6.2%), where the percentages are of those energies' mean size. Its low work function can bring the program's warning of density in the vacuum, but 7.5 Å more vacuum moved the energies of NH₃, NH₂ and Br by under 0.001 eV (0.1% of their binding). Vibrations are taken on a rigid slab, so by the reduced mass the stretch of a bond to one of its N, other than H's, can be a quarter or more too low.", "method": "Plane-wave PAW DFT. rev-vdW-DF2 made the structures and vibrations, from starts that learned potentials proposed, and r²SCAN+rVV10, optB88-vdW and RPBE are single points on those structures. optB88-vdW is close kin to rev-vdW-DF2, so their agreement shows little, and RPBE has no dispersion, so it binds large fragments too weakly. A star marks what is adsorbed. Each fragment is alone in its cell on a clean face, where a film that grows is crowded and rough. Energies are electronic, with no zero-point energy unless they say so. The slab is Ti48N48, with its lowest 48 atoms held, in a cell of 1.07 nm² by 22.5 Å, with a dipole correction. Its k-mesh is 2×2 shifted for structures and 3×3 for energies, which are extrapolated from a Gaussian smearing of 0.2 eV. Each energy had a search for lower electronic states. rev-vdW-DF2's also tested for a magnet, and the other methods have spin only where it found one. Free molecules and solids were relaxed in rev-vdW-DF2 too, in cells and meshes of their own, and each method has one cutoff for them and the slab. Atoms count as bonded within 1.22 times the sum of their covalent radii plus 0.1 Å, and hollows of different stacking aren't told apart. Wavenumbers are with the slab held still, so by the reduced mass the stretch of a bond to one of its atoms is too low, by up to about half where that atom is much the lighter.", "search": "The learned potential PET-MAD relaxed 112 starts, which were made by docking it at random sites. It then tried 64 changes to the lowest. Another learned potential relaxed 144 more starts. DFT relaxed 5 of the proposed structures.", "known_errors": ["Against 9 binding energies of H, O and small molecules on Ru, Rh and Ir, derived from measurements, the mean absolute error was 0.33 eV (29% of the mean size) in rev-vdW-DF2, 0.49 (43%) in r²SCAN+rVV10, 0.33 (29%) in optB88-vdW and 0.29 (25%) in RPBE. In rev-vdW-DF2, all of them were too strong. RPBE's error is mostly that of NH₃ and two alkanes, which it binds too weakly or not at all. In rev-vdW-DF2, 7 differences between them of over 0.2 eV (0.61 on average) were 25% off, and 100% had the right sign. So rev-vdW-DF2 missed our pass mark (0.2 eV and 25%, with differences under 50% off and 85% right in sign). Trends between faces are barely tested. No measured case had a halogen, a precursor or a large ligand, or was on Mo or a compound.", "In all 26 whole reactions that were checked against tabulated enthalpies (of metal halides, carbonyls and RuO₄), all four methods put the way from the gaseous precursor to the film too far uphill, by a mean 1.6 to 1.9 eV a molecule (47% to 57% of the mean size). Their spread doesn't show this error, and how it's shared among the steps is unknown.", "A random 75 early fragments were searched again, about three times as hard and from another seed. In rev-vdW-DF2 that found a state over 0.1 eV lower (3% of a mean formation energy) in 6 of them, by at most 0.8 eV. The larger ones among them had had about 50 to 65 starts on PET-MAD, where later ones have 112."], "formation_energy_eV": {"reaction": "Ti(solid) + 2 HF(g) + NH3(g) → Ti(NH2)F2* + 1.5 H2(g)", "rev-vdW-DF2": -5.08, "r²SCAN+rVV10": -5.64, "optB88-vdW": -5.42, "RPBE": -3.89, "range": "1.75 eV, 35% of their mean size (0.56 eV without RPBE)", "signs": "agree"}, "in_rev-vdW-DF2": {"bonded": "Ti to 1 N and 4 Ti; F to 1 Ti (×2); N to 1 Ti", "bonds_to_the_slab_Å": {"Ti1–N(s)": [1.9], "Ti1–Ti(s)": [2.72, 2.92, 2.97, 3.24], "F2–Ti(s)": [2.24], "F3–Ti(s)": [2.2], "N4–Ti(s)": [2.25]}, "own_bonds_Å": {"Ti1–F2": 1.91, "Ti1–F3": 1.91, "Ti1–N4": 2.05, "N4–H5": 1.02, "N4–H6": 1.03}, "bader_charge_e": -0.31, "bader_charges_e": {"Ti1": 1.76, "F2": -0.75, "F3": -0.73, "N4": -1.28, "H5": 0.35, "H6": 0.34}, "work_function_eV": {"clean": 3.17, "with_it": 3.3}, "d_band_centre_of_the_bonded_atoms_when_clean_eV": 0.79, "moment_of_the_cell_μB": 0.72, "largest_move_of_a_slab_atom_Å": 0.16, "wavenumbers_cm-1": "80 125 134 145 160 197 219 284 333 492 498 525 556 616 640 1476 3352 3451", "poses_and_their_eV_above_it_on_the_structures_mesh": [["Ti to 1 N and 4 Ti; F to 1 Ti (×2); N to 1 Ti", 0.0], ["Ti to 1 N and 4 Ti; F to 1 Ti; N to 1 Ti", 0.04], ["Ti to 1 N and 4 Ti; F to 1 Ti; N to 1 Ti", 0.05]], "structure_Å": "Ti1 0.00 0.00 1.88; F2 -1.73 -0.75 2.15; F3 -0.22 1.88 2.14; N4 2.02 0.04 2.21; H5 2.55 -0.76 2.56; H6 2.37 0.88 2.70; Ti(s) -2.04 -0.74 -0.07; Ti(s) 0.57 -2.47 -0.14; Ti(s) 2.28 0.14 -0.02; Ti(s) -0.29 1.88 -0.06; N(s) 0.12 -0.30 0.01"}, "run_times": ["a search for a fragment's poses with the learned potential PET-MAD (102 atoms): 302 s on 16 vCPUs (Intel Xeon).", "relaxations with a learned potential, and not DFT (102 atoms): 19 s on one shared H100.", "rev-vdW-DF2 relaxation of a slab, 6 runs (96 to 102 atoms): 72 to 339 s each on 16 vCPUs (AMD EPYC, Intel Xeon).", "rev-vdW-DF2 single point on a slab, with a search for lower electronic states, 3 runs (96 to 102 atoms): 50 to 345 s each on 16 vCPUs (AMD EPYC, Intel Xeon).", "r²SCAN+rVV10 single point on a slab, with a search for lower electronic states (96 atoms): 131 s on 16 vCPUs (AMD EPYC).", "optB88-vdW single point on a slab, with a search for lower electronic states (96 atoms): 105 s on 16 vCPUs (Intel Xeon).", "RPBE single point on a slab, with a search for lower electronic states (96 atoms): 47 s on 16 vCPUs (Intel Xeon).", "rev-vdW-DF2 single point on a slab, with a search for lower electronic states (102 atoms): 351 s on 32 vCPUs (Intel Xeon).", "rev-vdW-DF2 force constants of an adsorbate by finite differences in the DFT code (102 atoms): 1,664 s on 16 vCPUs (Intel Xeon).", "r²SCAN+rVV10 single point on a slab, with a search for lower electronic states (102 atoms): 325 s on 32 vCPUs (Intel Xeon).", "optB88-vdW single point on a slab, with a search for lower electronic states (102 atoms): 288 s on 32 vCPUs (AMD EPYC).", "RPBE single point on a slab, with a search for lower electronic states (102 atoms): 151 s on 32 vCPUs (Intel Xeon)."]}